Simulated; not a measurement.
{"formula": "MgVO3", "space_group": "Cmcm", "property": "core-level shift in X-ray photoemission", "of": {"line": "Mg 2p", "reference": "magnesium, in space group 194"}, "method": {"name": "r²SCAN without a U or spin–orbit coupling, with a core electron taken out of one atom in a supercell of 80 atoms, and the valence electrons relaxed (ΔSCF). Our own script subtracts the reference crystal's result", "program": "VASP 6.6.1, with our DFT code and pydefect 0.10.1 for a charged supercell's images", "known_error": "Our only tests on magnets were ten lines of Fe, Co, Ni, NiO, Co₃Sn₂S₂, CuBi₂O₄ and VN (to which r²SCAN gives moments), of which divalent Cu's lay 1.5 eV below the measured one, and the others from 0.7 below to 0.4 above, while in ionic oxides without moments most lines were about 1 eV too high."}, "notes": ["The hole leaves the supercell charged. The screening part includes a correction of +0.60 eV for its periodic images, with the electrons' permittivity of 3.0 to 3.7 that our DFT code gives in PBEsol+U.", "Where Mg is bonded to oxygen or fluorine, as here, its line is less sure than usual. In our tests on oxides, a second code's shifts differed from VASP's by 0.3 to 0.5 eV.", "Counted from the valence band's top, as the known error's measurements of such crystals are too, a shift tells as much of that top as of the atom's charge. Counted from the Fermi level, as most spectra are, the line would lie higher by up to that top's real distance from the conduction band. The top is r²SCAN's, whose error differs between kinds of state, so a small shift between two crystals with unlike tops may be the functional's.", "A positive shift is a higher binding energy than the reference's. The initial-state part is from the level's depth in the ground state, and the screening part is positive where the hole is screened less well than in the reference. Satellites, vibrations and surfaces are left out.", "The level's depth is from the crystal's own cell, and the screening part from two runs of the supercell with the same settings, with the hole and without. There the hole's atom is a species of its own, and the others may have softer PAW files.", "The reference was calculated at its measured structure.", "The remaining notes are on the crystal's structure and ground state.", "r²SCAN+U can choose the wrong magnetic order, or give one to a crystal that really has none.", "A U can give moments to a compound with one d electron that really has none, as it does the metal SrVO₃, and VO₂, whose ions really pair."], "caution": "The crystal's structure or ground state is in some doubt; see the notes after the results.", "structure": {"cell": {"a": 5.258, "b": 10.104, "c": 5.229}, "sites": [["Mg", "4c", 0, 0.0743, 0.25], ["V", "4c", 0, 0.4294, 0.25], ["O", "4c", 0, 0.2663, 0.25], ["O", "8e", 0.2623, 0, 0]], "relaxed_in": "r²SCAN+U (U = 1 eV on V)", "starting_structure": "a measured one from the Crystallography Open Database"}, "values": {"binding_energy_from_the_valence_band_top_eV": 50.01, "binding_energy_shift_eV": 0.51, "initial_state_part_eV": -1.71, "screening_part_eV": 2.23, "counted_from": "the valence band's top", "reference_counted_from": "the Fermi level"}, "ground_state": {"method": "r²SCAN+U", "program": "our DFT code", "energy_above_hull_meV_per_atom": 0, "magnetic_order": "antiferromagnetic", "kind_of_order_is_decided_in_this_method": false}, "notes_on_the_results": {"notes": ["The spins were started in the crystal's antiferromagnetic order, but without its U. The reference, magnesium, is calculated with no moments allowed, so any shift includes what the moments themselves do.", "The remaining notes are on the crystal's structure and ground state.", "The crystal's relaxation began in space group Cmc2_1 with 10 atoms in the primitive cell, and ended within 0.03 Å of the higher symmetry of space group Cmcm.", "The magnetic order is undecided, since the lowest states are too close to rank with confidence.", "The gap depends on the order: in r²SCAN+U and on the same k-points, another state, with a net moment of 1.0 μB per formula unit, has a gap that is 0.14 eV narrower."]}, "run_times": {"this_property": ["Our DFT code, PBEsol+U DFPT permittivity and Born charges with their ground state (20 atoms, 64 k-points, 64-point k-mesh for the field's response in a reduced basis, spin-polarised): 2.9 min on 16 vCPUs (AMD EPYC).", "pydefect, image-charge correction: 2 s on 4 vCPUs (AMD EPYC).", "Its runs, timed or not, include those on its reference."]}}